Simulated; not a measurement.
{"formula": "Ca2IrO4", "space_group": "Pbca", "property": "effective masses", "method": {"name": "r²SCAN without spin–orbit coupling or phonons, as the bare bands' conductivity masses, averaged over each edge's carriers at 300 K", "program": "The DFT code and BoltzTraP2 26.3.1", "known_error": "We have no test on magnets or on bands as narrow as its electrons', whose masses depend strongly on the functional, and whose real carriers often hop as small polarons."}, "notes": ["A carrier's mass is the harmonic mean over directions.", "The distance to the next band is the least at one k-point, among the states within 0.1 eV of the edge.", "The moments are held in their order, which a real crystal may have lost at 300 K. Another order, even of nearly the same energy, can halve or double a heavy mass.", "The remaining notes are on the crystal's structure and ground state.", "With spin–orbit coupling a gap in r²SCAN is usually too narrow, so it needn't be nearer the real one than the gap without.", "r²SCAN can choose the wrong magnetic order, or give one to a crystal that really has none."], "caution": "Some of these results are doubtful; see the notes after them.", "values": {"electron_mass_mₑ": 10, "electron_masses_by_direction_mₑ": {"along a": 7.4, "along b": 8.9, "along c": 22}, "electron_density_of_states_mass_mₑ": 15, "effective_density_of_conduction_states_at_300_K_per_cm3": 1.5e+21, "distance_to_the_next_conduction_band_of_its_spin_eV": 0.0, "hole_mass_mₑ": 1.8, "hole_masses_by_direction_mₑ": {"along b": 1.1, "along a": 1.5, "along c": 14}, "hole_density_of_states_mass_mₑ": 5.7, "effective_density_of_valence_states_at_300_K_per_cm3": 3.4e+20, "distance_to_the_next_valence_band_of_its_spin_eV": 0.0}, "structure": {"cell": {"a": 5.211, "b": 5.573, "c": 12.148}, "sites": [["Ca", "8c", 0.0046, 0.0602, 0.3475], ["Ir", "4a", 0, 0, 0], ["O", "8c", 0.0561, 0.0211, 0.8338], ["O", "8c", 0.1811, 0.1923, 0.5272]], "relaxed_in": "r²SCAN", "starting_structure": "a calculated one from the Alexandria database"}, "ground_state": {"method": "r²SCAN", "program": "dft", "energy_above_hull_meV_per_atom": 51, "magnetic_order": "antiferromagnetic"}, "notes_on_the_results": {"notes": ["Spin–orbit coupling, which is left out, takes much of r²SCAN's gap, so the real masses may be far from these, and even several times lighter.", "Two bands of one spin meet at the valence top.", "The gap of these bands, 0.28 eV, is well under HSE06's, 1.41, but HSE06 can overstate the gaps of such compounds, so either may be the nearer.", "The real crystal may be a metal, without these band edges.", "The magnetic cell is twice as large as the crystal's primitive cell. That folds the bands, so the next band can be the same one, brought from another wavevector.", "The remaining notes are on the crystal's structure and ground state.", "Another structure of this formula, one from OQMD in space group Cmmm, lies 14 meV per atom below the crystal.", "Another structure of this formula, one from the Materials Project in space group P-62m, lies 7 meV per atom below the crystal.", "Without a U, the gap in r²SCAN of a compound with moments on an open d shell can be several times too narrow.", "The moments vanish in a run with spin–orbit coupling, so the magnetic order that is given may exist only without it."]}, "run_times": {"this_property": ["r²SCAN single point with band energies, 9 runs (56 atoms, 120 k-points, spin-polarised): from 2.4 min (bands at 2 k-points) to 8.2 min (bands at 160 k-points) on 16 vCPUs (AMD EPYC), summing to 53 min.", "BoltzTraP2, band interpolation and Boltzmann transport (56 atoms, 28 bands, 429 irreducible k-points): 13 s on 4 vCPUs (AMD EPYC).", "Together these used 14 vCPU-hours."]}}